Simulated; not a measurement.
{"formula": "Cu3PS4", "space_group": "Pmn2_1", "property": "point defect", "of": {"defect": "Br on S's site", "site": ["S", "4b", 0.2372, 0.668, 0.6183]}, "method": {"name": "r²SCAN supercell at one k-point, searched from several starting structures in PBEsol, corrected for its size, and set against HSE06's band edges", "program": "VASP 6.6.1, with our DFT code for the band edges and the permittivity, and pydefect 0.10.1 for the correction", "known_error": "Twenty donors' levels were 0.15 eV from measured ones on average, but the seven deeper than 0.1 eV were 0.4 off and the worst 1.4; formation energies were 0.5 eV off for Schottky and Frenkel pairs, nearly all in halides, and a like calculation of neutral oxygen vacancies was 0.8 eV off."}, "notes": ["Charges from +1 to −1 were calculated, in a supercell of 64 atoms whose images lie 11.3 Å apart. There, at one mean-value k-point, away from Γ, VASP relaxed twelve defect structures with PBEsol, and then, with r²SCAN, the best at each charge that the defect held. A relaxation stops, often at its first step in the second functional, once it is predicted to gain under 4 meV more in the first or 8 meV in the second, and that gain is counted. One that runs out of steps may have up to 50 meV left. The size correction (after Kumagai and Oba) uses a static permittivity of 9.6 to 10.2 by axis. Of three sites it is on the one that is lowest at a charge of +1, by 0.10 and 0.18 eV in PBEsol. Its other charges were started only there, and on another site its levels may differ.", "Br₂ is taken as no richer than at 1000 K and 1 bar, and all else is at 0 K.", "The remaining notes are on the crystal's structure and ground state.", "r²SCAN puts Cu's and Ag's filled d levels too high, so such a compound's gap is typically 0.6 to 1.1 eV too narrow, and can close."], "caution": "Some of these results are doubtful; see the notes after them.", "structure": {"cell": {"a": 7.22, "b": 6.291, "c": 6.038}, "sites": [["Cu", "2a", 0, 0.1514, 0], ["Cu", "4b", 0.2471, 0.3248, 0.4924], ["P", "2a", 0, 0.8256, 0.5027], ["S", "2a", 0, 0.1355, 0.6231], ["S", "2a", 0, 0.8213, 0.158], ["S", "4b", 0.2372, 0.668, 0.6183]], "relaxed_in": "r²SCAN", "starting_structure": "a measured one from the Crystallography Open Database"}, "values": {"host_band_gap_eV": 2.24, "stable_charges": [1, 0, -1], "transition_levels": [{"charges": "+1/0", "above_valence_band_eV": null, "below_conduction_band_eV": null}, {"charges": "0/-1", "above_valence_band_eV": null, "below_conduction_band_eV": null}], "formation_energy_with_fermi_level_at_valence_band_top_eV": {"+1": 0.77, "0": null, "-1": 2.77}, "formation_energy_with_fermi_level_in_mid_gap_eV": null, "growth_for_these_energies": {"favours_the_defect": "most", "chemical_potentials_from_elements_at_0_K_eV": {"Br": -1.08, "S": -0.65}, "in_equilibrium_with": ["Br₂ gas at 1000 K and 1 bar", "solid Cu₃S₂ (structure by analogy)", "solid Cu₂P from Alexandria"]}, "unpaired_electrons": {"+1": 0, "0": 1, "-1": 0}}, "ground_state": {"method": "r²SCAN", "program": "our DFT code", "energy_above_hull_meV_per_atom": 0, "magnetic_order": "none"}, "notes_on_the_results": {"notes": ["Aligned by the mean electrostatic potential, HSE06's valence-band top lies 0.69 eV below r²SCAN's, and its conduction-band bottom 0.15 eV above r²SCAN's, whose gap is 1.40 eV with the supercell's settings. Unless it is said below, a deep level stays put while those edges move, so its depth changes by that edge's shift.", "At a charge of +1, it has 3 Cu at 2.49 to 2.62 Å and 1 P at 2.56 Å, where S had 1 P at 2.10 Å and 3 Cu at 2.26 to 2.32 Å. At a charge of 0, with one unpaired electron and 63% of the atoms' spin on one P, two Cu and three S, it has 3 Cu at 2.42 to 2.47 Å, where S had 1 P at 2.10 Å and 3 Cu at 2.26 to 2.32 Å, and one P atom has moved 1.2 Å away from the defect's site. At a charge of −1, it has 3 Cu at 2.41 to 2.48 Å, where S had 1 P at 2.10 Å and 3 Cu at 2.26 to 2.32 Å, and one P atom has moved 1.3 Å away from the defect's site.", "At a charge of −1 the defect can capture a hole from the valence-band top, which frees 1.23 eV. Its luminescence isn't settled, since its level (0/−1) turns on whether one of its orbitals moves with a band edge, which is in doubt, so these numbers are only for information. The atoms then move, by 2.5 amu^½ Å in mass-weighted distance, and give 0.15 eV to phonons, so the emission peaks at 1.07 eV. Of that relaxation, 0.02 eV is the correction for the cell's size, mostly for the ions' polarisation beyond it. The motion and its forces are only those within the cell. By the forces that set off that motion, the phonons' mean energy is 29 meV, and so the Huang–Rhys factor is 5.3. That makes the band 0.16 eV wide at half its height in the cold, and 0.22 eV at 300 K. The two states' parabolas cross 1.9 eV up, which is the classical barrier to capture without light. Any error in HSE06's gap passes into these energies.", "These further numbers aren't settled. At a charge of 0 the search for a trapped electron found one that is bound by 1.44 eV, but only 15% of it lies on its leading atom. The distortion that traps the electron costs 0.18 eV, so that its light would peak at 0.62 eV.", "These numbers aren't settled, and are only for information. With the Fermi level at the valence-band top, the formation energy came out at 1.55 eV at a charge of 0. Counted from the valence-band top, the runs put the level (+1/0) at 0.78 eV and the level (0/−1) at 1.23 eV. In mid-gap the formation energy came out at 1.55 eV.", "The energy at a charge of 0 and the levels beside it aren't settled, since they turn on whether one of its orbitals shifts with a band edge from r²SCAN to HSE06. Only the nearest neighbours are listed, so longer bonds may be left out."]}, "run_times": {"this_property": ["Our DFT code, r²SCAN single point (16 atoms, 36 k-points): 8 s on 4 vCPUs (AMD EPYC).", "Our DFT code, HSE06 single point with band energies (16 atoms, 54 k-points, bands at 3 k-points): 85 s on 16 vCPUs (AMD EPYC).", "Our DFT code, r²SCAN single point with band energies (16 atoms, 64 k-points, bands at 4 k-points): 13 s on 4 vCPUs (AMD EPYC).", "Our DFT code, r²SCAN DFPT Γ-point phonons, permittivity and Born charges with their ground state (16 atoms, 96 k-points, further k-points of its own for the field's response): 80 s on 16 vCPUs (AMD EPYC).", "pydefect, finite-size charge corrections, 19 runs: 2 to 4 s each on 4 vCPUs, summing to 51 s.", "Its runs, timed or not, include those on the perfect crystal, and any on an element, but not those behind its hull of competing phases."]}}